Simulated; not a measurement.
{"formula": "TbCo3B2", "space_group": "P6/mmm", "property": "magnetic ground state among collinear orders", "method": {"name": "r²SCAN", "program": "our DFT code", "known_error": "On metals of V to Ni other than oxides and halides in our tests, it told rightly whether a magnet has a net moment or is an antiferromagnet in 82 of 96, made strong magnets' net moments 14% too large on average, and gave moments to 13 of 22 that have no magnetic order. Its competing phases and elements may have used one too. Put on one zero, their energies agreed within 0.13 meV per atom in nine of ten, but about one magnetic run in fifty ended in another state."}, "notes": ["The moments are spins alone, and a site's is that within a sphere whose radius is about 0.4 of its atom's shortest bond.", "Tb is calculated as trivalent, with its 4f electrons held in the core, so their moment and levels are left out. Its PAW file is pslibrary's, regenerated with an added f projector that was set by agreement with VASP.", "r²SCAN puts the magnetic metals Cr, Fe and Co too low in energy beside many of their compounds, so one that has been made can seem unstable, most of all where that element is among its competing phases.", "r²SCAN can give a metal moments that are too large, or that the real one lacks, and can choose the wrong order."], "caution": "Some of these results are doubtful; see the notes after them.", "structure": {"cell": {"a": 5.037, "c": 2.938}, "sites": [["Tb", "1a", 0, 0, 0], ["Co", "3g", 0.5, 0, 0.5], ["B", "2c", "1/3", "2/3", 0]], "relaxed_in": "r²SCAN", "starting_structure": "a measured one from the Crystallography Open Database"}, "values": {"magnetic_order_without_4f_moments": "antiferromagnetic", "kind_of_order_is_decided_in_this_method": true, "net_moment_without_4f_moments_μB_per_formula_unit": 0.0, "site_moments_without_4f_moments_μB": {"Co": [0.62, -0.62, 0.57, -0.57]}, "list_of_orders": [{"order": "the ground state's order (spins opposed in 2/3 of the Co–Co pairs at 2.52 Å and 1/3 at 4.36 Å)", "energy_meV_per_magnetic_atom": -16.9}, {"order": "spins opposed in 2/3 of the Co–Co pairs at 2.52 Å and 2/3 at 4.36 Å", "energy_meV_per_magnetic_atom": -10.5}, {"order": "parallel spins (0.4 μB on Co)", "energy_meV_per_magnetic_atom": 0}, {"order": "no moments", "energy_meV_per_magnetic_atom": 24}]}, "measured": ["The measured magnetic order of its Tb atoms is ferromagnetic, with almost no ordered moment on Co, by neutron diffraction (Caspi et al., Journal of Applied Physics, 1998). The calculation holds the 4f electrons of Tb in the core, and so leaves out their moments.", "A real order can be non-collinear, or repeat over a longer distance than any of the few arrangements that are calculated."], "ground_state": {"method": "r²SCAN", "program": "our DFT code", "energy_above_hull_meV_per_atom": 27}, "notes_on_the_results": {"notes": ["By their coarse meshes of k-points, the list's energies can be several meV off.", "Spins are opposed in 2/3 of the Co–Co pairs at 2.52 Å and in none at 2.94 Å. The spins form (110) layers 1.3 Å apart, two up and two down.", "This is the lowest state found from seven collinear starts. The list's distances and energies, per Co, are from rougher runs with fewer k-points, on the structure relaxed from parallel spins. With the two compared states relaxed and with the full k-points, this state lies 17.0 meV per Co below parallel spins."]}}